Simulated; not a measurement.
{"material": "amorphous SiO₂/largely crystalline HfO₂ with an oxide layer of 75% P and 25% Ba", "family": "dipole layers between amorphous silica and largely crystalline hafnia", "design": {"dopant": "P", "codopant": "Ba", "share": 25}, "added_cations_1e14_per_cm2": {"Ba": 1.81, "P": 5.44}, "method": "Learned potentials made this structure. NEP89 quenched the two films, and PET-MAD relaxed them, and then, with every mass set to 25 u, melted the middle of the stack at 5000 K, held it at 3200 K for 4.5 ps, cooled it to 1400 K in 9 ps and then to 100 K, and relaxed it. r²SCAN at 500 eV (PAW, Γ point, dipole correction) then relaxed it for up to 12 steps, towards 0.12 eV/Å. Atoms tagged 0 stayed where the potentials put them, and those tagged 2 moved as one body. The undoped stacks' and crystalline oxides' values were calculated beforehand in the DFT code, with the same PAW files. A threshold shift is the vacuum step of a blank, which is the same stack with a layer of HfO₂, less this stack's. In trials with P alone, no chain of bonds joined the silica to the hafnia in 3 of 16 cells. The shift of such a cell is that of two separate faces with the oxide between them, and not of a bonded gate stack.", "check_against_measurements": "This method missed its check: for six elements, differences between mean shifts were 0.32 V off, where 0.25 was allowed and predicting no change gives 0.44. That supports a large change's direction, and not its size. The other quantities are unchecked. No measured shift was compared for Ba. No measured shift was compared for P.", "limits": "There is no silicon channel, gate metal or fixed charge, and the layer was put at the interface by hand. The potentials have no explicit long-range electrostatics. PET-MAD's energies favour large dipoles more than r²SCAN's do, so it probably exaggerates differences between layers. The slab's free faces can set its gap. The melt's height is fixed by an assumed volume for each oxide, which the added thickness mostly repeats.", "note": "This is one small glass. Its step scatters from glass to glass by 0.6 to 1.2 V, depending on the layer, so only the mean of many is a prediction. A state's shares are as the DFT code divides it among the atoms, and another division would give other shares.", "zero_of_the_shifts": "The blank only adds HfO₂ to HfO₂, which should shift nothing, yet its vacuum step lies 0.26 ± 0.05 V from that of the stack with no layer, for an unknown cause. So the zero of these shifts is unsure by about that much, and those from the blank were mostly more negative than the measured ones.", "threshold_shift_of_all_cells_V": {"mean": -0.817, "standard_error": 0.097, "cells": 127, "mean_from_the_stack_with_no_layer": -0.553}, "r2SCAN": {"vacuum_step_hafnia_less_silica_eV": -0.828, "slab_gap_eV": 4.275, "highest_filled_state_shares": {"O": 0.95, "Si": 0.0, "Hf": 0.04, "P": 0.0, "Ba": 0.0}, "lowest_empty_state_shares": {"O": 0.38, "Si": 0.0, "Hf": 0.62, "P": 0.0, "Ba": 0.0}, "threshold_shift_V": -0.672, "largest_force_left_eV_per_angstrom": 0.119, "dopants": {"Ba": {"effective_coordination_number": 5.82, "oxygen_bond_angstrom": 2.742, "share_of_its_oxygens_on_Si": 0.36, "share_of_its_oxygens_on_Hf": 0.5}, "P": {"effective_coordination_number": 3.94, "oxygen_bond_angstrom": 1.537, "share_of_its_oxygens_on_Si": 0.09, "share_of_its_oxygens_on_Hf": 0.74}}, "Si_O_Si_bridges": 47, "oxygens_on_one_Si": 3, "O_O_bonds": 0}, "structure_from_the_learned_potentials": {"cell_angstrom": [10.5, 10.5, 30.0], "elements": "O Si O O O O Si O O O Si O O O Si O O Si O Si O Si O O O Si O Si Si O Si Si O O O O Si O O O O O Si O O O O O Si Si Si Si O O O O O O O O Si O O Si Si Si O O Si O Si O O Hf O Hf Hf Hf Hf O Hf O Hf Hf O O Hf O Hf O Hf O Hf O O Hf O O O Hf O Hf O O O O O O O O O O Hf O O O O O O O O O O O Hf Hf Hf O Hf O O Hf O O O O Hf O Hf O Hf O O O O O O O O P Ba Ba P O O O O P P O O O P O O O O O P", "tags": "0101000010011010010001010111010000100011110111101101010110111110100100111122112212211212121122221111122122211221212221111222122111121211122221211111111111111111111111111", "positions_angstrom": [[2.121, 7.28, 5.171], [6.221, 9.474, 9.718], [10.264, 1.556, 7.906], [4.741, 4.325, 13.478], [2.691, 8.242, 7.661], [8.355, 8.876, 6.726], [4.831, 10.38, 6.055], [0.05, 10.174, 5.946], [4.828, 9.326, 10.513], [6.27, 8.581, 8.294], [0.687, 0.964, 6.683], [1.108, 7.175, 9.827], [1.576, 2.465, 9.713], [10.127, 7.461, 5.543], [1.109, 8.283, 11.028], [0.096, 8.623, 7.958], [5.405, 4.219, 6.321], [6.003, 4.79, 9.764], [1.073, 3.748, 7.511], [0.381, 2.865, 8.666], [3.674, 9.359, 5.477], [9.407, 3.191, 11.186], [3.021, 3.514, 5.648], [7.505, 8.882, 10.592], [0.8, 4.905, 5.188], [5.315, 5.862, 13.568], [6.704, 5.785, 12.77], [4.493, 3.615, 12.002], [0.868, 6.426, 5.755], [4.869, 4.752, 10.92], [1.425, 3.586, 5.936], [3.498, 0.993, 8.278], [4.831, 1.484, 5.581], [4.603, 10.494, 7.648], [3.602, 9.494, 12.636], [6.742, 6.724, 6.564], [9.913, 8.779, 6.496], [4.023, 2.496, 7.88], [3.598, 0.857, 9.866], [2.895, 3.331, 11.942], [5.476, 2.32, 11.704], [8.982, 4.567, 11.975], [6.857, 8.356, 6.808], [1.703, 7.637, 12.416], [2.623, 8.356, 14.795], [9.742, 3.532, 9.619], [6.506, 3.269, 9.497], [1.055, 6.288, 7.374], [3.061, 8.102, 13.253], [7.918, 5.775, 11.73], [1.317, 7.613, 8.264], [8.625, 8.684, 11.72], [0.813, 2.128, 5.533], [2.15, 9.331, 10.42], [2.126, 0.716, 7.425], [8.125, 9.517, 13.065], [2.337, 0.883, 11.918], [6.137, 9.443, 5.812], [6.555, 0.612, 9.758], [10.16, 9.013, 11.306], [3.403, 10.167, 11.052], [0.286, 2.663, 11.903], [4.169, 6.899, 13.135], [5.452, 5.758, 6.935], [6.654, 2.021, 10.54], [3.242, 7.932, 6.143], [4.287, 6.706, 6.328], [7.288, 5.671, 10.252], [4.372, 2.923, 6.337], [5.309, 5.519, 8.541], [1.792, 2.274, 11.31], [8.755, 7.102, 12.091], [7.463, 2.342, 19.809], [2.133, 8.022, 16.727], [2.583, 3.283, 22.807], [4.333, 4.698, 23.293], [4.144, 6.306, 18.43], [9.957, 2.612, 20.845], [4.333, 9.945, 23.307], [6.088, 5.81, 23.013], [5.953, 8.638, 20.681], [9.582, 3.28, 22.811], [0.833, 4.695, 23.293], [2.541, 8.389, 20.703], [1.244, 6.83, 21.009], [2.583, 0.558, 23.011], [9.555, 9.475, 20.268], [4.332, 8.571, 24.779], [5.54, 9.713, 17.106], [7.829, 3.322, 24.766], [9.0, 8.022, 17.201], [6.512, 0.916, 17.083], [9.584, 2.029, 24.395], [2.582, 8.532, 22.823], [4.33, 3.326, 24.764], [0.834, 9.943, 23.307], [4.416, 7.276, 20.117], [6.016, 9.58, 18.968], [9.627, 0.942, 19.769], [0.44, 6.055, 19.435], [0.139, 1.216, 14.892], [7.835, 4.695, 23.297], [0.833, 6.13, 24.824], [7.776, 9.679, 21.165], [4.334, 0.886, 24.824], [6.08, 3.285, 22.809], [6.081, 8.533, 22.824], [0.604, 4.216, 20.438], [7.294, 6.996, 20.4], [0.834, 0.885, 24.825], [0.836, 3.324, 24.764], [1.154, 1.891, 21.22], [2.584, 7.276, 24.403], [4.156, 4.363, 21.16], [7.839, 6.129, 24.827], [9.583, 0.552, 23.016], [6.085, 0.558, 23.013], [4.158, 8.004, 17.263], [2.219, 3.425, 16.157], [1.576, 10.005, 17.151], [0.859, 9.574, 21.129], [9.584, 5.808, 23.009], [9.581, 8.529, 22.822], [4.333, 6.131, 24.823], [5.862, 3.214, 20.715], [7.832, 9.943, 23.309], [6.084, 2.033, 24.394], [8.125, 6.134, 16.191], [2.713, 2.947, 20.475], [9.896, 7.798, 19.095], [8.668, 9.709, 18.236], [2.584, 2.034, 24.393], [4.287, 9.543, 21.303], [2.582, 5.81, 23.008], [4.412, 1.974, 20.319], [5.767, 5.677, 17.258], [8.004, 1.133, 18.292], [7.834, 0.884, 24.829], [9.585, 7.276, 24.403], [0.834, 8.571, 24.779], [6.085, 7.278, 24.404], [6.218, 4.922, 19.527], [7.829, 8.57, 24.78], [3.072, 4.364, 18.524], [8.147, 0.914, 14.662], [6.814, 7.922, 16.925], [5.867, 6.476, 14.992], [2.848, 9.76, 19.215], [8.775, 5.449, 19.087], [2.189, 4.509, 17.188], [2.57, 1.11, 14.728], [10.345, 5.274, 14.786], [7.832, 9.879, 14.567], [7.882, 4.589, 21.207], [9.06, 3.21, 14.724], [6.389, 9.657, 14.949], [3.826, 0.372, 17.166], [6.637, 6.487, 16.334], [9.339, 1.846, 15.287], [0.762, 4.839, 17.666], [2.814, 5.829, 16.581], [8.141, 2.164, 11.238], [2.575, 0.268, 18.12], [2.143, 7.126, 18.687], [9.153, 1.864, 16.827], [2.159, 1.626, 18.634], [0.235, 7.402, 16.456], [8.822, 9.104, 15.427], [7.56, 5.549, 20.005]]}, "structure_after_r2SCAN": {"cell_angstrom": [10.5, 10.5, 30.0], "elements": "O Si O O O O Si O O O Si O O O Si O O Si O Si O Si O O O Si O Si Si O Si Si O O O O Si O O O O O Si O O O O O Si Si Si Si O O O O O O O O Si O O Si Si Si O O Si O Si O O Hf O Hf Hf Hf Hf O Hf O Hf Hf O O Hf O Hf O Hf O Hf O O Hf O O O Hf O Hf O O O O O O O O O O Hf O O O O O O O O O O O Hf Hf Hf O Hf O O Hf O O O O Hf O Hf O Hf O O O O O O O O P Ba Ba P O O O O P P O O O P O O O O O P", "tags": "0101000010011010010001010111010000100011110111101101010110111110100100111122112212211212121122221111122122211221212221111222122111121211122221211111111111111111111111111", "positions_angstrom": [[2.121, 7.28, 5.171], [6.269, 9.431, 9.707], [10.264, 1.556, 7.906], [4.837, 4.146, 13.358], [2.691, 8.242, 7.661], [8.355, 8.876, 6.726], [4.831, 10.38, 6.055], [0.05, 10.174, 5.946], [4.884, 9.311, 10.513], [6.27, 8.581, 8.294], [0.687, 0.964, 6.683], [1.093, 7.112, 9.794], [1.563, 2.393, 9.692], [10.127, 7.461, 5.543], [1.148, 8.201, 10.998], [0.096, 8.623, 7.958], [5.405, 4.219, 6.321], [6.031, 4.68, 9.683], [1.073, 3.748, 7.511], [0.381, 2.865, 8.666], [3.674, 9.359, 5.477], [9.428, 3.078, 11.161], [3.021, 3.514, 5.648], [7.578, 8.813, 10.502], [0.8, 4.905, 5.188], [5.385, 5.675, 13.432], [6.766, 5.755, 12.632], [4.526, 3.461, 11.905], [0.868, 6.426, 5.755], [4.91, 4.614, 10.842], [1.425, 3.586, 5.936], [3.498, 0.993, 8.278], [4.831, 1.484, 5.581], [4.603, 10.494, 7.648], [3.615, 9.35, 12.583], [6.742, 6.724, 6.564], [9.913, 8.779, 6.496], [4.023, 2.496, 7.88], [3.606, 0.815, 9.856], [2.929, 3.22, 11.845], [5.512, 2.183, 11.59], [8.98, 4.409, 12.002], [6.857, 8.356, 6.808], [1.772, 7.488, 12.329], [2.773, 8.073, 14.693], [9.762, 3.532, 9.626], [6.515, 3.161, 9.372], [1.055, 6.288, 7.374], [3.15, 7.9, 13.139], [7.986, 5.647, 11.618], [1.317, 7.613, 8.264], [8.692, 8.536, 11.614], [0.813, 2.128, 5.533], [2.199, 9.23, 10.364], [2.126, 0.716, 7.425], [8.084, 9.196, 12.985], [2.346, 0.762, 11.883], [6.137, 9.443, 5.812], [6.616, 0.541, 9.656], [10.226, 8.968, 11.299], [3.426, 10.088, 11.017], [0.306, 2.566, 11.893], [4.27, 6.729, 12.966], [5.452, 5.758, 6.935], [6.689, 1.936, 10.437], [3.242, 7.932, 6.143], [4.287, 6.706, 6.328], [7.371, 5.483, 10.144], [4.372, 2.923, 6.337], [5.309, 5.519, 8.541], [1.81, 2.162, 11.281], [8.897, 6.941, 11.832], [7.855, 1.329, 19.877], [2.24, 7.398, 16.533], [2.78, 2.23, 22.617], [4.531, 3.644, 23.102], [4.258, 5.584, 18.058], [10.129, 1.654, 20.639], [4.53, 8.891, 23.116], [6.285, 4.756, 22.822], [6.152, 7.576, 20.484], [9.779, 2.226, 22.621], [1.03, 3.641, 23.102], [2.729, 7.43, 20.482], [1.473, 5.812, 20.726], [2.78, -0.496, 22.82], [9.75, 8.478, 20.043], [4.529, 7.517, 24.588], [5.657, 9.018, 17.048], [8.027, 2.268, 24.575], [9.19, 7.305, 16.911], [6.684, 0.184, 17.196], [9.781, 0.975, 24.204], [2.78, 7.478, 22.632], [4.527, 2.272, 24.573], [1.032, 8.89, 23.116], [4.568, 6.285, 19.839], [6.116, 8.643, 18.87], [9.933, -0.061, 19.607], [0.619, 5.085, 19.172], [0.105, 0.672, 14.612], [8.033, 3.642, 23.106], [1.03, 5.076, 24.633], [7.987, 8.601, 20.959], [4.531, -0.167, 24.633], [6.278, 2.232, 22.618], [6.278, 7.479, 22.633], [0.899, 3.174, 20.15], [7.393, 5.908, 20.006], [1.031, -0.168, 24.634], [1.033, 2.27, 24.573], [1.276, 0.883, 21.165], [2.781, 6.223, 24.212], [4.379, 3.329, 20.97], [8.036, 5.076, 24.636], [9.78, -0.501, 22.825], [6.283, -0.496, 22.822], [4.286, 7.318, 17.008], [2.302, 2.886, 15.619], [1.638, 9.352, 17.051], [1.042, 8.536, 20.935], [9.782, 4.754, 22.818], [9.779, 7.475, 22.631], [4.531, 5.077, 24.632], [6.049, 2.162, 20.521], [8.029, 8.889, 23.118], [6.281, 0.98, 24.203], [8.258, 5.527, 15.887], [2.859, 1.894, 20.45], [10.027, 6.822, 18.786], [8.861, 8.876, 18.07], [2.782, 0.98, 24.202], [4.475, 8.48, 21.109], [2.779, 4.756, 22.817], [4.591, 0.938, 20.16], [6.004, 4.998, 17.075], [8.316, 0.309, 18.195], [8.031, -0.17, 24.638], [9.782, 6.222, 24.212], [1.031, 7.517, 24.588], [6.282, 6.225, 24.214], [6.542, 3.687, 19.172], [8.026, 7.516, 24.589], [3.32, 3.694, 17.92], [8.098, 0.433, 14.711], [7.006, 7.28, 16.82], [5.903, 6.08, 14.914], [2.971, 8.942, 19.054], [9.059, 4.348, 18.939], [2.357, 3.916, 16.707], [2.568, 0.447, 14.692], [10.565, 4.607, 14.479], [7.85, 9.4, 14.516], [8.044, 3.642, 21.042], [9.076, 2.7, 14.78], [6.424, 9.103, 14.91], [3.93, -0.334, 17.073], [6.792, 5.896, 16.16], [9.389, 1.305, 15.21], [0.943, 4.153, 17.282], [2.872, 5.278, 16.106], [8.17, 2.058, 11.146], [2.692, -0.491, 18.024], [2.267, 6.36, 18.408], [9.38, 1.19, 16.758], [2.29, 0.862, 18.573], [0.396, 6.799, 16.049], [8.887, 8.576, 15.261], [7.76, 4.451, 19.737]]}, "run_times": ["melt and quench of 2 cells with the learned potential PET-MAD, 64 runs (169 atoms): 2,009 to 7,471 s each on 4 vCPUs (AMD EPYC, Intel Xeon).", "r²SCAN relaxation, 128 runs (169 atoms): 152 to 1,384 s each on 16 vCPUs (AMD EPYC, Intel Xeon).", "HSE06 single point, 4 runs (169 atoms): 619 to 763 s each on 16 vCPUs (AMD EPYC)."]}